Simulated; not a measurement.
{"formula": "NaMn5Br12", "space_group": "C2/m", "property": "electric field gradients and quadrupole couplings", "method": {"name": "r²SCAN+U+rVV10 (U = 1.7 eV on Mn)", "program": "dft", "known_error": "In our tests on 74 crystals, none a known magnet or with a U, 83 quadrupole couplings lay typically 10% from the measured ones, but small ones can be far off, and in four salts with nearly degenerate d orbitals Fe's Mössbauer splittings were mostly 1.6 to 3 times too large."}, "notes": ["The gradients are for atoms at rest. Vzz is the tensor's principal value of largest size. A coupling is the size of eQVzz/h, for the isotope's tabulated quadrupole moment Q (Stone, IAEA, INDC(NDS)-0833, 2021). A site's number counts its element's sites in the structure's order.", "The remaining notes are on the crystal's structure and ground state.", "In our tests on five chlorides and bromides, the gap in r²SCAN with a U was up to 1.5 eV too narrow.", "r²SCAN+U+rVV10 can choose the wrong magnetic order, or give one to a crystal that really has none."], "caution": "Some of these results are doubtful; see the notes after them.", "structure": {"cell": {"a": 6.677, "b": 11.695, "c": 12.656, "beta": 80.54}, "sites": [["Na", "2a", 0, 0, 0], ["Mn", "2d", 0, 0.5, 0.5], ["Mn", "4g", 0, 0.3353, 0], ["Mn", "4h", 0, 0.1662, 0.5], ["Br", "4i", 0.1283, 0, 0.6221], ["Br", "4i", 0.3196, 0, 0.1243], ["Br", "8j", 0.1292, 0.3334, 0.6204], ["Br", "8j", 0.2262, 0.18, 0.8781]], "relaxed_in": "r²SCAN+U+rVV10 (U = 1.7 eV on Mn)", "starting_structure": "a calculated one from the Alexandria database"}, "values": {"sites": {"Na": {"Vzz_1e21_V_per_m2": 0.28, "asymmetry": 0.69, "isotope": "23Na", "quadrupole_coupling_size_MHz": 0.708, "highest_NQR_line_MHz": 0.38}, "Mn1": {"Vzz_1e21_V_per_m2": 0.51, "asymmetry": 0.35, "isotope": "55Mn", "quadrupole_coupling_size_MHz": 4.07, "highest_NQR_line_MHz": 1.19}, "Mn2": {"Vzz_1e21_V_per_m2": 0.34, "asymmetry": 0.82, "isotope": "55Mn", "quadrupole_coupling_size_MHz": 2.69, "highest_NQR_line_MHz": 0.734}, "Mn3": {"Vzz_1e21_V_per_m2": 0.69, "asymmetry": 0.57, "isotope": "55Mn", "quadrupole_coupling_size_MHz": 5.47, "highest_NQR_line_MHz": 1.56}, "Br1": {"Vzz_1e21_V_per_m2": -3.13, "asymmetry": 0.38, "Vzz_axis": "at 59° to its shortest bond (to Mn)", "isotope": "79Br", "quadrupole_coupling_size_MHz": 23.4, "highest_NQR_line_MHz": 12.0}, "Br2": {"Vzz_1e21_V_per_m2": 18.9, "asymmetry": 0.69, "Vzz_axis": "towards a neighbouring Mn", "isotope": "79Br", "quadrupole_coupling_size_MHz": 141, "highest_NQR_line_MHz": 75.8}, "Br3": {"Vzz_1e21_V_per_m2": -3.83, "asymmetry": 0.37, "isotope": "79Br", "quadrupole_coupling_size_MHz": 28.6, "highest_NQR_line_MHz": 14.6}, "Br4": {"Vzz_1e21_V_per_m2": 27.3, "asymmetry": 0.34, "isotope": "79Br", "quadrupole_coupling_size_MHz": 204, "highest_NQR_line_MHz": 104}}}, "ground_state": {"method": "r²SCAN+U+rVV10", "program": "dft", "energy_above_hull_meV_per_atom": 23, "magnetic_order": "antiferromagnetic", "kind_of_order_is_decided_in_this_method": false}, "notes_on_the_results": {"notes": ["By Löwdin's projections, Br2's p orbital along the axis of Vzz holds 1.74 electrons, and the two across it 1.90 each on average; Br3's p orbital along the axis of Vzz holds 1.87 electrons, and the two across it 1.85 each on average; Br4's p orbital along the axis of Vzz holds 1.68 electrons, and the two across it 1.90 each on average. These counts move charge from anions to cations, so they compare only between sites with like neighbours, and to about 0.03 electron. In our tests such counts followed large changes of a gradient, but not always those of about 10%.", "The gradients are those of the magnetic state, whose order, uneven filling of the orbitals or slight distortion can give a site a gradient or an asymmetry that the structure's symmetry forbids. Where it makes a site's atoms differ, the largest is given. Vzz runs from +19.1 to +27.3 at Br4. An NQR line leaves out the hyperfine field of that order, which would split it.", "Where the asymmetry is near 1, Vzz's sign and axis say little.", "The remaining notes are on the crystal's structure and ground state.", "The magnetic order is undecided, since the lowest states are too close to rank with confidence.", "The gap depends on the order: in r²SCAN+U+rVV10 and on the same k-points, another state, with a net moment of 24.0 μB per formula unit, has no gap.", "In its magnetic order, a distortion strains the crystal by up to 1.2% and shifts atoms by up to 0.06 Å, which is averaged out in the structure that is given.", "The electrons with a U may settle in several states, and this is the lowest that a search found in this cell."]}, "run_times": {"this_property": ["r²SCAN+U+rVV10 single point with electric field gradients (36 atoms, 128 k-points, spin-polarised): 4.8 min on 32 vCPUs (Intel Xeon).", "r²SCAN+U+rVV10 single point (36 atoms, 128 k-points, spin-polarised): 8.1 min on 32 vCPUs (Intel Xeon).", "Together these used 6.9 vCPU-hours."]}}